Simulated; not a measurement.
{"formula": "KF", "space_group": "Fm-3m", "property": "relaxed structure and ground state", "method": {"name": "r²SCAN+D3", "program": "dft", "in_general": "The crystal is relaxed with density functional theory in a plane-wave PAW code, using r²SCAN+D3, with spin. That is r²SCAN, a meta-GGA functional, with the D3(BJ) correction for dispersion forces. DFT starts from a learned potential's guess (PET-MAD or PET-OMat) where that lies near the starting structure, and from the starting structure too where the guess goes far. A few collinear magnetic orders are tried wherever a moment survives, and the relaxation keeps the starting symmetry unless such an order lowers it. All this is at 0 K, for perfectly ordered crystals, without zero-point energy, spin–orbit coupling or a Hubbard U. D3 adds an attraction between pairs of atoms, whose strength goes by their elements and their numbers of neighbours. It is used with Becke–Johnson damping and without its three-body term. D4 has one, but its pair terms differ too, since they depend on charges and have other fitted numbers. In the binding between layers, chains or molecules, that difference outweighed the triples in about half of 38 crystals that we compared. For some elements the pairs' strength can change abruptly with the number of neighbours, which put steps of up to 75 meV per atom in the energies of their measured crystals as we scaled the cells. Such steps turned up with Cr, Mn, Fe, Co, Ni, Ge, Mo, Tc, Ru, Pd, In, Sn, W, Re, Tl and Pb, though seldom with some of them."}, "structure": {"cell": {"a": 5.284}, "sites": [["K", "4a", 0, 0, 0], ["F", "4b", 0.5, 0.5, 0.5]], "relaxed_in": "r²SCAN+D3", "starting_structure": "a measured one from the Crystallography Open Database", "before_relaxation": {"space_group": "Fm-3m", "cell": {"a": 5.347}, "sites": [["K", "4a", 0, 0, 0], ["F", "4b", 0.5, 0.5, 0.5]]}}, "values": {"volume_Å3_per_atom": 18.44, "density_g_per_cm3": 2.62, "formation_energy_eV_per_atom": -2.98, "band_gap_eV": 7.02, "least_direct_gap_eV": 7.02, "magnetic_order": "none"}, "measured": ["Measured at an unlisted temperature: a = 5.347 Å (Wyckoff, Crystal Structures, volume 1, 1963; COD 9008652). The relaxed volume is 3.5% smaller."], "notes_on_the_results": {"notes": ["Relaxed KF: space group Fm-3m, 2 atoms in the primitive cell, 18.44 Å³ per atom, 2.62 g/cm³", "Neighbours: K has 6 F at 2.64 Å [KF₆ octahedron]. F has 6 K at 2.64 Å. The shortest K–K distance is 3.74 Å.", "Formation energy: −2.980 eV per atom, from bcc K (space group Im-3m) and F₂ molecules.", "Magnetism: no moments survive from a start with parallel spins.", "Band gap (r²SCAN+D3): 7.02 eV, direct, at Γ."]}, "run_times": {"this_calculation": ["r²SCAN+D3 single point, 2 runs (2 atoms): 1 s (6×6×6 k-mesh, spin-polarised) and 1 s (1,024 k-points) on 4 vCPUs (Intel Xeon).", "r²SCAN+D3 relaxation (2 atoms, 6×6×6 k-mesh, 3 steps): 1 s on 4 vCPUs (Intel Xeon).", "r²SCAN+D3 single point with band energies, 2 runs (2 atoms, 6×6×6 k-mesh): 1 s (bands at 68 k-points) and 1 s (bands at 2 k-points) on 4 vCPUs (Intel Xeon).", "s-dftd3, D3 dispersion energies at several volumes (2 atoms): 1 s on 4 vCPUs (AMD EPYC).", "Together these used 24 vCPU-seconds."]}}